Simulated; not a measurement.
{"formula": "RhAs2", "space_group": "Pnnm", "property": "electric field gradients and quadrupole couplings", "method": {"name": "r²SCAN", "program": "dft", "known_error": "In our tests on 74 crystals, 83 quadrupole couplings of various elements lay typically 10% from the measured ones, and within 25% four times in five, though small ones can be far off."}, "notes": ["The gradients are for atoms at rest. Vzz is the tensor's principal value of largest size. A coupling is the size of eQVzz/h, for the isotope's tabulated quadrupole moment Q (Stone, IAEA, INDC(NDS)-0833, 2021)."], "caution": "Some of these results are doubtful; see the notes after them.", "values": {"sites": {"Rh": {"Vzz_1e21_V_per_m2": 7.42, "asymmetry": 0.6}, "As": {"Vzz_1e21_V_per_m2": -13.3, "asymmetry": 0.29, "Vzz_axis": "at 14° to its shortest bond (to Rh)", "isotope": "75As", "quadrupole_coupling_size_MHz": 100, "highest_NQR_line_MHz": 50.8}}}, "structure": {"cell": {"a": 5.19, "b": 6.111, "c": 3.324}, "sites": [["Rh", "2a", 0, 0, 0], ["As", "4g", 0.1813, 0.3704, 0]], "relaxed_in": "r²SCAN", "starting_structure": "a calculated one from the Alexandria database"}, "ground_state": {"method": "r²SCAN", "program": "dft", "energy_above_hull_meV_per_atom": 44, "magnetic_order": "none"}, "notes_on_the_results": {"notes": ["By Löwdin's projections, As's p orbital along the axis of Vzz holds 1.24 electrons, and the two across it 1.05 each on average. These counts move charge from anions to cations, so they compare only between sites with like neighbours, and to about 0.03 electron. In our tests an imbalance of under 0.2 electron followed the gradient poorly.", "At Rh, a coarser mesh of k-points may change the gradient by up to a quarter, or by 0.04 × 10²¹ V/m² where it is small.", "The remaining notes are on the crystal's structure and ground state.", "The crystal lies 44 meV per atom above another structure of this formula, one from the Materials Project in space group P2_1/c."]}, "run_times": {"this_property": ["r²SCAN single point with electric field gradients (6 atoms, 3,740 k-points): 28 s on 16 vCPUs (Intel Xeon).", "r²SCAN single point with electric field gradients (6 atoms, 1,764 k-points): 20 s on 4 vCPUs (AMD EPYC).", "r²SCAN single point (6 atoms, 792 k-points): 15 s on 4 vCPUs (AMD EPYC).", "Together these used 9.8 vCPU-minutes."]}}